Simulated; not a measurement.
{"property": "adsorption energy", "adsorbate": "MeOH", "adsorbate_name": "methanol", "adsorbate_formula": "CH4O", "surface": "Mo(110), with half a layer of O in threefold hollows (2×1)", "series": ["Adsorption of water and the alcohols, ROH, on Mo(110), with half a layer of O in threefold hollows (2×1), changing the group R", "Adsorption of MeOH on metals with adsorbed O, changing the metal, with its usual cover of O", "Adsorption of MeOH on the metals, nitrides and oxides that meet in selective deposition, changing the surface"], "definition": "The energy of the slab with one adsorbate, less those of the relaxed clean slab and the free adsorbate, so that a negative one means binding. It has no zero-point, thermal or spin–orbit term.", "method": "Plane-wave PAW DFT in our DFT code, with a dipole correction and Gaussian smearing of 0.2 eV, extrapolated to none. r²SCAN+rVV10 relaxed the slabs at a cutoff of 570 eV with a Γ-centred 3×3 mesh. rev-vdW-DF2, vdW-DF2 and RPBE each relaxed the lowest structure and its references again, with no search of its own (so a looser form may be lower in it) and with the slab scaled to its own lattice, at 510 eV (570 for vdW-DF2). VASP 6.6.1 repeated the main single points at 600 eV, from two starts of the spins and with a free moment. In at least one of VASP's single points the second start didn't finish, so the first was taken. The free adsorbate is in a box, at Γ with 0.01 eV of smearing. Our DFT code's cutoffs are the middle of a smooth edge, and its single points have its search for lower electronic states. The slab's runs have no spin.", "slab": "The slab was cut from the bulk crystal, with 4 atomic layers. The lowest 2 are held at the bulk's places. Its cell has 64 Mo and 8 O, and one adsorbate on one side, which is 0.89 per nm².", "search": "The learned potential PET-MAD with D3 and another learned potential proposed poses from 208 starts and 48 further moves. DFT took a few steps in 10 trials, and went on to relax 4. The search was for the whole molecule, and didn't look for its reactions, whose products may lie much lower. Starts were put in contact, so a barrier may lie between the gas and a structure here.", "known_errors": "This sort of face wasn't checked against measurements. On others r²SCAN+rVV10 mostly bound small adsorbates too strongly, with mean errors of 23% for atoms, radicals and CO on bare metals, 31% for other molecules there and 41% on bare conducting compounds. Against the RPA on its own structures, on Cu, Ru, Mo and TiN, r²SCAN+rVV10 bound molecules more strongly by 0.42 eV on average (44%, in 38 cases), and atoms and radicals by 0.45 eV (12%, in 17). rev-vdW-DF2 did so by 21% and 13%. In 70 random cases, two searches that were at least as thorough as this one differed by over 0.05 eV in five (by up to 1.2 eV, or about 50%), and in a sixth only one of them found a minimum with the molecule whole. So a lower structure is missed in a few per cent or more. In 25 cases, 1.3 to 2 times the area moved the energy by 0.02 eV on average (1%), and 0.19 at most. On ten metallic faces two more held layers moved CO's and O's energies by 0.06 eV on average (2%), and by 0.13 at most.", "notes": ["The pattern of O is borrowed from W(110)."], "adsorption_energy_eV": {"r²SCAN+rVV10": -1.02, "rev-vdW-DF2": -0.86, "vdW-DF2": -0.69, "RPBE": -0.21, "r²SCAN+rVV10 in VASP": -1.02}, "agreement": "The 4 functionals agree on the sign. They span 0.81 eV, or 79% of r²SCAN+rVV10's value.", "in_r²SCAN+rVV10": {"geometry": {"about": "A bond here is a distance within 0.4 Å of the sum of two covalent radii, or 0.3 Å with H.", "binding": "Its O is bonded to 2 Mo of the surface.", "bonds_to_the_surface": {"adsorbate O (which had bonds to 1 C and 1 H) to surface Mo (which had 2 O among its neighbours)": {"ang": [2.4], "bond_index_ICOBI": [0.17]}, "adsorbate O (which had bonds to 1 C and 1 H) to surface Mo (which had 1 O among its neighbours)": {"ang": [2.41], "bond_index_ICOBI": [0.15]}}, "height_of_its_lowest_O_over_the_outermost_O_ang": 0.91, "its_most_changed_bonds_free_and_adsorbed_ang": {"C–O": [[1.42, 1.455]], "O–H": [[0.96, 0.974]], "C–H": [[1.095, 1.088], [1.095, 1.089], [1.088, 1.088]]}, "angles_free_and_adsorbed_deg": {"at its bonded O": [[108.1], [110.6]]}, "largest_move_in_the_slab_but_for_H_ang": {"Mo": 0.08}, "shortest_distance_to_its_periodic_images_ang": 8.65}, "parts_of_the_energy_eV": {"straining_the_slab": 0.09, "straining_the_adsorbate": 0.05, "joining_the_two_in_those_shapes": -1.16}, "rVV10's_term_within_the_whole_eV": -0.27, "bader_charges_e": {"net_on_the_adsorbate's_atoms": 0.06, "at_its_closest_bonds_before_and_after": {"surface Mo (which had 2 O among its neighbours)": [0.62, 0.71], "adsorbate O (which had bonds to 1 C and 1 H)": [-1.11, -1.18], "surface Mo (which had 1 O among its neighbours)": [0.37, 0.52]}}, "dipole_of_the_free_adsorbate_debye": 1.6, "work_function_clean_and_covered_eV": [5.17, 4.27], "d_band_centre_of_the_clean_site_from_the_fermi_level_eV": {"Mo": -0.29}, "vibrations": {"about": "Harmonic and unscaled. The slab is fixed but for atoms bonded to the adsorbate (unless 6.5 or more times as heavy as their partner), so some modes are partly the slab's. The zero-point change is with all of it fixed. The adsorbed list has only modes with over 12% of their kinetic energy on the adsorbate. Modes against the surface are rough, and those under 100 cm⁻¹ aren't listed.", "free_per_cm": [3829, 3113, 3035, 2982, 1507, 1494, 1472, 1373, 1172, 1082, 1041, 301], "adsorbed_per_cm": [3596, 3144, 3136, 3037, 1488, 1480, 1454, 1349, 1163, 1104, 956, 507, 273, 253, 232, 214, 206, 189, 159, 154, 114, 100], "change_of_zero_point_energy_on_adsorption_eV": 0.06}, "other_relaxed_structures": [{"binding": "Its O is bonded to 1 Mo of the surface.", "closest_bonds": ["adsorbate O (which had bonds to 1 C and 1 H) to surface Mo (which had 1 O among its neighbours), 2.28 Å"], "energy_from_the_same_zero_eV": -0.99}, {"binding": "Its O is bonded to 1 Mo of the surface.", "closest_bonds": ["adsorbate O (which had bonds to 1 C and 1 H) to surface Mo (which had 1 O among its neighbours), 2.29 Å"], "energy_from_the_same_zero_eV": -0.94}], "structure": {"about": "In Å, from the slab's nearest atom, with z along the outward normal.", "cell_ang": [[10.891, 0.0, 0.0], [-3.63, 10.268, 0.0], [0.0, 0.0, 25.0]], "adsorbate": ["C 1.82 2.73 1.93", "O 1.83 1.71 0.90", "H 0.79 3.08 2.08", "H 2.22 2.30 2.85", "H 2.46 3.53 1.60", "H 1.45 0.88 1.22"], "nearest_atoms_of_the_slab": ["O 0.00 0.00 0.00", "Mo 0.52 1.69 -1.11", "Mo 3.11 1.71 -1.14", "O 3.62 5.16 -0.02", "O -0.92 2.61 0.00", "O 4.54 2.61 0.01", "Mo 2.20 4.38 -1.25", "Mo 1.40 -0.93 -1.17", "Mo -0.41 4.23 -1.15", "O 0.89 -2.54 -0.02", "Mo 5.04 4.21 -1.14"]}}, "as_the_other_functionals_relaxed_it": {"rev-vdW-DF2": {"lattice_longer_by_percent": 0.1, "bond_from_its_O_to_Mo_ang": 2.42}, "vdW-DF2": {"lattice_longer_by_percent": 2.7, "bond_from_its_O_to_Mo_ang": 2.59}, "RPBE": {"lattice_longer_by_percent": 1.0, "binding": "Its O is bonded to 1 Mo of the surface. It donates 1 hydrogen bond.", "bond_from_its_O_to_Mo_ang": 2.51}}, "orbital_levels_from_the_vacuum_eV": {"about": "An empty level within 1.2 eV of the vacuum is left out.", "r²SCAN+rVV10": {"free_adsorbate": {"highest_filled": -6.6}}}, "runs_below": "They are those on the slab with its adsorbate, and any that ran out of memory. The references' had like inputs, and are left out with their warnings. The first steps were stopped after six on purpose, which our DFT code can call a failure.", "run_times": ["relaxations with a learned potential, and not DFT (78 atoms): 27 s on one shared H100.", "search for poses with the learned potential PET-MAD-S 1.6.0 and D3 (78 atoms): 669 s on 16 vCPUs (Intel Xeon).", "r²SCAN+rVV10 first steps from several poses in our DFT code, 3 runs (78 atoms): 532 to 1,406 s each on 8 vCPUs (AMD EPYC).", "r²SCAN+rVV10 relaxation in our DFT code, 3 runs (78 atoms): 264 to 498 s each on 8 vCPUs (AMD EPYC).", "r²SCAN+rVV10 forces at displaced structures, for vibrations, in our DFT code (78 atoms): 6,199 s on 8 vCPUs (AMD EPYC).", "run in our DFT code that needed more memory, 2 runs: 453 to 679 s each on 8 vCPUs (AMD EPYC).", "r²SCAN+rVV10 single point in our DFT code (78 atoms): 377 s on 16 vCPUs (AMD EPYC).", "r²SCAN+rVV10 single point in our DFT code, 2 runs (78 atoms): 419 to 547 s each on 8 vCPUs (AMD EPYC).", "rev-vdW-DF2 relaxation in our DFT code (78 atoms): 554 s on 8 vCPUs (AMD EPYC).", "rev-vdW-DF2 single point in our DFT code (78 atoms): 123 s on 8 vCPUs (AMD EPYC).", "vdW-DF2 relaxation in our DFT code (78 atoms): 549 s on 8 vCPUs (AMD EPYC).", "vdW-DF2 single point in our DFT code (78 atoms): 146 s on 8 vCPUs (AMD EPYC).", "RPBE relaxation in our DFT code (78 atoms): 609 s on 8 vCPUs (AMD EPYC).", "RPBE single point in our DFT code (78 atoms): 131 s on 8 vCPUs (AMD EPYC)."]}